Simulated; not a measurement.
{"formula": "InF", "space_group": "P4/nmm", "property": "phonon spectrum", "method": {"name": "harmonic phonons by finite displacements in r²SCAN+rVV10", "program": "Our DFT code for the forces and phonopy 4.13 for the interpolation, with our own scripts for the force constants and sums", "known_error": "In our tests of r²SCAN, 11 of 136 crystals with a measured structure had an imaginary mode, and in 7 crystals whose lowest mode was at 20i to 73i cm⁻¹, VASP's lay within 9 cm⁻¹ of it."}, "notes": ["The force constants are from frozen waves at 7 distinct wavevectors, on a superlattice that is at least 10 Å across.", "The electrons are smeared by 0.15 eV, which weakens any anomaly that comes from the Fermi surface.", "The zone's boundary is listed only where a wave doubles the cell.", "In a metal an imaginary mode can depend on the functional: in our test on a compound without moments, one of about 70i cm⁻¹ in r²SCAN was a real 75 in PBEsol.", "The k-points can move a metal's low modes far: in our tests a denser mesh raised one by half in one metal, and made a large imaginary one real in another.", "The dispersion's lines are in the reciprocal axes of the conventional cell, and run from Γ up to the wave that doubles the primitive cell. A point with * is interpolated, which is least sure for the lowest branches, and can make a real mode imaginary.", "A negative frequency is an imaginary one."], "caution": "Some of these results are doubtful; see the notes after them.", "structure": {"origin_choice": 2, "cell": {"a": 3.889, "c": 4.873}, "sites": [["In", "2c", 0.25, 0.25, 0.2938], ["F", "2a", 0.75, 0.25, 0]], "relaxed_in": "r²SCAN+rVV10", "starting_structure": "a calculated one from the Alexandria database"}, "values": {"has_imaginary_modes": true, "most_imaginary_frequency_cm-1": -59, "most_imaginary_at": "M", "highest_frequency_cm-1": 289, "optical_frequencies_at_gamma_cm-1": [75, 75, 115, 115, 148, 163, 204, 261, 261], "frequencies_at_zone_boundary_cm-1": {"M": [-59, -59, 83, 83, 88, 88, 93, 93, 140, 140, 269, 269], "Z": [52, 55, 55, 58, 58, 127, 127, 146, 188, 239, 239, 289], "R": [53, 53, 56, 56, 130, 130, 155, 155, 201, 201, 212, 212], "X": [56, 56, 72, 72, 110, 110, 194, 194, 200, 200, 202, 202], "A": [85, 85, 89, 89, 93, 93, 119, 119, 186, 186, 250, 250]}, "dispersion_cm-1": {"(ζ, 0, 0)": {"ζ = 0": [0, 0, 0, 75, 75, 115, 115, 148, 163, 204, 261, 261], "ζ = 1/8*": [19, 27, 28, 72, 81, 124, 125, 145, 165, 205, 256, 257], "ζ = 1/4*": [38, 45, 53, 67, 94, 131, 147, 151, 172, 207, 241, 245], "ζ = 3/8*": [53, 57, 60, 71, 105, 118, 174, 175, 184, 205, 220, 227], "ζ = 1/2": [56, 56, 72, 72, 110, 110, 194, 194, 200, 200, 202, 202]}, "(ζ, ζ, 0)": {"ζ = 0": [0, 0, 0, 75, 75, 115, 115, 148, 163, 204, 261, 261], "ζ = 1/8*": [20, 25, 51, 71, 86, 110, 141, 153, 164, 204, 244, 260], "ζ = 1/4*": [36, 40, 66, 87, 99, 110, 130, 152, 183, 196, 213, 261], "ζ = 3/8*": [-19, 32, 72, 89, 93, 115, 121, 127, 134, 136, 255, 266], "ζ = 1/2": [-59, -59, 83, 83, 88, 88, 93, 93, 140, 140, 269, 269]}, "(0, 0, ζ)": {"ζ = 0": [0, 0, 0, 75, 75, 115, 115, 148, 163, 204, 261, 261], "ζ = 1/8*": [14, 14, 21, 74, 74, 116, 116, 144, 190, 202, 258, 258], "ζ = 1/4*": [29, 29, 37, 71, 71, 119, 119, 144, 196, 236, 251, 251], "ζ = 3/8*": [44, 44, 48, 66, 66, 124, 124, 145, 190, 243, 243, 275], "ζ = 1/2": [52, 55, 55, 58, 58, 127, 127, 146, 188, 239, 239, 289]}}, "density_of_states": {"bin_width_cm-1": 20, "percent_of_modes": [0, 3, 13, 14, 7, 10, 11, 6, 8, 8, 6, 6, 8, 1, 0], "percent_imaginary": 0.2}, "mean_frequency_cm-1": null, "zero_point_energy_meV_per_atom": null, "vibrational_entropy_J_per_K_mol_atoms": null, "isochoric_heat_capacity_J_per_K_mol_atoms": null}, "ground_state": {"method": "r²SCAN+rVV10", "program": "our DFT code", "energy_above_hull_meV_per_atom": 23, "magnetic_order": "none"}, "notes_on_the_results": {"notes": ["The imaginary modes weren't calculated again with more k-points, although too few can make one where the bands are steep.", "There are imaginary modes at 1 of the 7 wavevectors that were calculated. The lowest calculated mode is 59i cm⁻¹ at M. It has 63% of its kinetic energy on F and 37% on In. F moves furthest. So the crystal, as calculated, would distort at 0 K, unless zero-point motion prevents it. Heat can make such a structure stable, which harmonic phonons can't show.", "The sums over the modes don't count as values, since they need every mode to be real. With every imaginary mode, which is 0.2% of all, taken as a real one of the same size, the sums over the zone give a mean frequency of 134 cm⁻¹, a zero-point energy of 24.8 meV per atom, and at 298 K an entropy of 40.2 and a heat capacity of 23.9 J/(K·mol of atoms).", "It's calculated as a metal, without LO–TO splitting, so if the real crystal has a gap, the top of each band of modes may be too low."]}, "run_times": {"this_property": ["Our DFT code, r²SCAN+rVV10 single point (4 atoms, 2,048 k-points): 9 s on 4 vCPUs (AMD EPYC).", "Our DFT code, r²SCAN+rVV10 single point, 16 runs: from 13 s (4 atoms, 2,048 k-points) to 48 s (16 atoms, 512 k-points) on 16 vCPUs (AMD EPYC), summing to 7.2 min.", "phonopy, phonon spectrum and thermal properties from given force constants (4 atoms): 2 s on 4 vCPUs (AMD EPYC).", "phonopy, phonon density of states from given force constants (4 atoms): 2 s on 4 vCPUs (AMD EPYC).", "phonopy, phonon dispersion from given force constants (4 atoms): 2 s on 4 vCPUs (AMD EPYC).", "Together these used 1.9 vCPU-hours."]}}